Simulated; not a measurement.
{"formula": "LiVO2(TeO3)", "space_group": "P2_12_12_1", "property": "Pockels effect", "method": {"name": "r²SCAN perturbation theory for χ⁽²⁾, the Raman tensors, the Born charges and the vibrations at Γ, in a clamped cell at 0 K and at low optical frequency", "program": "The DFT code, with our own scripts for combining those by Veithen, Gonze and Ghosez's formula", "known_error": "In our tests on ten bulk crystals with gaps over 1.5 eV in r²SCAN, a main entry was typically 16% from the measured one and 0.6 to 1.3 times it, but three or four times off against films of AlN and GaN, and other entries were rougher."}, "notes": ["r is in Voigt's notation, with x, y and z along a, b and c. Symmetry gives the entries that aren't listed, and all change sign in the inverted crystal.", "Each largest value is over all polarisations of the light and directions of the field. The field's sense, which isn't given, is the one that makes r positive, and its parts' signs follow that.", "A field E changes the refractive index n by −n³rE/2.", "The values leave out spin–orbit coupling.", "The remaining notes are on the crystal's structure and ground state.", "In a chromate or an alkali metal's vanadate, the gap in r²SCAN can be too wide, as four were by 15 to 23% in our tests."], "caution": "The crystal's structure or ground state is in some doubt; see the notes after the results.", "values": {"largest_r_pm_per_V": 6.82, "largest_n3r_pm_per_V": 62.0, "largest_n3r_over_the_permittivity_along_the_field_pm_per_V": 3.68, "of_the_largest_r": {"light_polarised": "at θ = 45° from z and φ = 90° from x", "field": "along a", "electrons_part_pm_per_V": 0.61, "ions_part_pm_per_V": 6.21, "clamped_permittivity_along_the_field": 20.7, "vibrations_that_give_most": [{"frequency_cm-1": 80, "part_pm_per_V": 2.33, "kinetic_energy": "68% on O and 19% on Te"}, {"frequency_cm-1": 115, "part_pm_per_V": 1.55, "kinetic_energy": "56% on Te and 41% on O"}, {"frequency_cm-1": 121, "part_pm_per_V": 1.4, "kinetic_energy": "71% on O, 14% on V and 14% on Te"}]}, "of_the_largest_n3r_over_the_permittivity": {"light_polarised": "at θ = 45° from z and φ = 20° from x", "field": "at θ = 83° from z and φ = 78° from x", "refractive_index": 2.127, "r_pm_per_V": 4.52, "electrons_part_pm_per_V": 0.58, "ions_part_pm_per_V": 3.94, "clamped_permittivity_along_the_field": 11.8, "vibrations_that_give_most": [{"frequency_cm-1": 95, "part_pm_per_V": 2.0, "kinetic_energy": "61% on O, 25% on V and 12% on Te"}, {"frequency_cm-1": 379, "part_pm_per_V": 0.67, "kinetic_energy": "58% on O, 22% on Li and 18% on V"}]}, "r_pm_per_V": {"r41": -6.82, "r52": -4.3, "r63": -3.13}, "electrons_parts_pm_per_V": {"r41": -0.61, "r52": -0.56, "r63": -0.64}, "ions_parts_pm_per_V": {"r41": -6.21, "r52": -3.74, "r63": -2.49}, "refractive_indices_for_light_polarised": {"along a": 2.109, "along b": 2.017, "along c": 2.158}}, "structure": {"cell": {"a": 5.131, "b": 8.329, "c": 9.579}, "sites": [["Li", "4a", 0.0372, 0.1197, 0.0263], ["V", "4a", 0.0421, 0.4769, 0.1481], ["Te", "4a", 0.0374, 0.1844, 0.6468], ["O", "4a", 0.1591, 0.5079, 0.3094], ["O", "4a", 0.1644, 0.0233, 0.5315], ["O", "4a", 0.1834, 0.6762, 0.0812], ["O", "4a", 0.2157, 0.1004, 0.8079], ["O", "4a", 0.2128, 0.3246, 0.0895]], "relaxed_in": "r²SCAN", "starting_structure": "a calculated one from the Materials Project"}, "ground_state": {"method": "r²SCAN", "program": "dft", "energy_above_hull_meV_per_atom": 0, "magnetic_order": "none"}, "notes_on_the_results": {"notes": ["The electrons' response keeps r²SCAN's own gap, which is about 3.0 eV on its k-mesh, though a mesh can miss the band edges. The cell is clamped, as above its acoustic resonances, so the part that a piezoelectric strain adds is left out.", "The product n³r is largest for about the same light and field as r.", "The remaining notes are on the crystal's structure and ground state.", "Learned potentials relaxed some other structures of this formula and put them higher, and DFT didn't calculate them, so one may still be lower."]}, "run_times": {"this_property": ["r²SCAN DFPT Raman tensors and χ⁽²⁾ with their ground state (32 atoms, 12 k-points, 96-point k-mesh for the field's response in a reduced basis): 27 min on 16 vCPUs (AMD EPYC).", "r²SCAN DFPT Γ-point phonons, permittivity and Born charges with their ground state (32 atoms, 24 k-points, 96-point k-mesh for the field's response in a reduced basis): 28 min on 16 vCPUs (Intel Xeon).", "Together these used 15 vCPU-hours."]}}